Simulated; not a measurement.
{"formula": "PtAl2", "space_group": "Fm-3m", "property": "relaxed structure and formation energy", "method": {"name": "r²SCAN", "program": "dft", "known_error": "On alloys and other crystals with few anions or none in our tests, it missed measured formation enthalpies by 0.05 eV per atom and volumes by 1.5% on average."}, "notes": ["A learned potential took the relaxation's first steps, and DFT finished it. No distortion of lower symmetry was looked for, except any that an order of spins or orbitals brings, so the crystal may be unstable against one.", "The values with spin–orbit coupling rest on a further run, with no atom moved. All the others leave it out.", "The hull is built from a list of measured and predicted phases of these elements, in the same method. Most of those were relaxed by a learned potential and then loosely by DFT, which in a few left the potential's cell as it was.", "In our tests the cohesive energies of 22 transition metals missed by 0.4 eV per atom on average, and a compound carries its elements' errors in proportion.", "The states at the Fermi level are averaged over about 0.1 eV.", "The formation energy is relative to fcc Pt and fcc Al.", "Our list of phases has no other structure of this formula, so none was compared."], "structure": {"cell": {"a": 5.904}, "sites": [["Pt", "4a", 0, 0, 0], ["Al", "8c", 0.25, 0.25, 0.25]], "relaxed_in": "r²SCAN", "before_relaxation": {"source": "a measured one from the Crystallography Open Database", "space_group": "Fm-3m", "cell": {"a": 5.91}, "sites": [["Pt", "4a", 0, 0, 0], ["Al", "8c", 0.25, 0.25, 0.25]]}}, "values": {"formation_energy_eV_per_atom": -0.966, "energy_above_hull_meV_per_atom": 0, "cohesive_energy_eV_per_atom": 5.25, "band_gap_eV": 0.0, "states_at_fermi_level_per_eV_per_atom": 0.38, "unenhanced_sommerfeld_coefficient_mJ_per_K2_per_mol_of_atoms": 0.9, "density_g_per_cm3": 8.04, "volume_Å3_per_atom": 17.15, "magnetic_order": "none", "formation_energy_with_spin_orbit_eV_per_atom": -0.962, "band_gap_with_spin_orbit_eV": 0.0, "states_at_fermi_level_with_spin_orbit_per_eV_per_atom": 0.39, "dimensions_of_bonding": 3, "is_polar": false, "nearest_neighbours_Å": {"Pt–Al": 2.56}, "neighbours": {"Pt": "8 Al at 2.56 Å [cube]", "Al": "4 Pt at 2.56 Å and 6 Al at 2.95 Å"}, "lowest_mixture_of_other_formulas": [{"formula": "Pt8Al21", "space_group": "I4_1/a", "share_of_atoms": 0.537, "formation_energy_eV_per_atom": -0.809, "structure_is_from": "the Materials Project"}, {"formula": "Pt2Al3", "space_group": "P-3m1", "share_of_atoms": 0.463, "formation_energy_eV_per_atom": -1.083, "structure_is_from": "the Materials Project"}], "energy_above_that_mixture_meV_per_atom": -30}, "measured": ["Measured at an unlisted temperature: a = 5.910 Å (Wyckoff, Crystal Structures, volume 1, 1963; COD 9009032). The relaxed volume is 0.3% smaller.", "Measured: band gap 0 eV (a metal, no gap).", "Measured: density 7.963 g/cm³ (X-ray).", "Measured: formation enthalpy -252 kJ/mol (quoted from the de Boer and Pretorius compilations).", "Measured: formation enthalpy -252 kJ/mol, or -0.8706 eV/atom (quoted from the de Boer and Pretorius compilations).", "Measured: volume 17.20 Å³/atom (diffraction)."], "notes_on_the_results": {"notes": ["The relaxed crystal is itself among the listed phases, one from the Materials Project, and the Materials Project or the COD lists a sample in its space group.", "No lower state came from starting with parallel spins."]}, "run_times": {"relaxation_and_ground_state": ["r²SCAN single point, 4 runs (3 atoms): from 2 s (6×6×6 k-mesh, spin-polarised) to 5 s (9×9×9 k-mesh, spin-polarised, light settings) on 4 vCPUs (AMD EPYC), summing to 11 s.", "r²SCAN relaxation, 2 runs (3 atoms, 4 steps): 4 s (9×9×9 k-mesh) and 15 s (16×16×16 k-mesh) on 4 vCPUs (AMD EPYC).", "r²SCAN single point with band energies (3 atoms, 1,024 k-points, bands at 145 k-points): 3 s on 4 vCPUs (AMD EPYC).", "r²SCAN single point with density of states (3 atoms, 14×14×14 k-mesh): 8 s on 4 vCPUs (Intel Xeon Platinum 8175M).", "r²SCAN+SOC single point with density of states (3 atoms, 14×14×14 k-mesh): 13 s on 4 vCPUs (Intel Xeon 6975P-C).", "Together these used 3.6 vCPU-minutes."]}}